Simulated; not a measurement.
{"formula": "CdSbS2Cl", "space_group": "Pnma", "property": "point defect", "of": {"defect": "N on S's site", "site": ["S", "4c", 0.2392, 0.25, 0.3324]}, "method": {"name": "r²SCAN supercell at one k-point, searched from several starting structures in PBEsol, corrected for its size, and set against HSE06's band edges", "program": "VASP 6.6.1, with our DFT code for the band edges and the permittivity, and pydefect 0.10.1 for the correction", "known_error": "Twenty-four acceptors' levels were 0.26 eV from measured ones on average, and mostly too deep; formation energies were 0.5 eV off for Schottky and Frenkel pairs, nearly all in halides, and a like calculation of neutral oxygen vacancies was 0.8 eV off."}, "notes": ["Charges from +1 to −1 were calculated, in a supercell of 60 atoms whose images lie 9.7 Å apart. There, at one mean-value k-point, away from Γ, VASP relaxed nine defect structures with PBEsol, and then, with r²SCAN, the best at each charge that the defect held. A relaxation stops, often at its first step in the second functional, once it is predicted to gain under 4 meV more in the first or 8 meV in the second, and that gain is counted. One that runs out of steps may have up to 50 meV left. The size correction (after Kumagai and Oba) uses a static permittivity of 14 to 63 by axis. Of two sites it is on the one that is lowest at a charge of −1, by 0.11 eV in PBEsol. Its other charges were started only there, and on another site its levels may differ.", "Cl₂ and N₂ are taken as no richer than at 1000 K and 1 bar, and all else is at 0 K.", "The remaining notes are on the crystal's structure and ground state.", "The gap in r²SCAN is typically 20 to 30% too narrow, by our tests."], "caution": "Some of these results are doubtful; see the notes after them.", "values": {"host_band_gap_eV": 2.41, "stable_charges": [0, -1], "further_charges_may_be_stable": true, "transition_levels": [{"charges": "0/-1", "above_valence_band_eV": null, "below_conduction_band_eV": null}], "formation_energy_with_fermi_level_at_valence_band_top_eV": {"0": null, "-1": 3.73}, "formation_energy_with_fermi_level_in_mid_gap_eV": 2.52, "growth_for_these_energies": {"favours_the_defect": "most", "chemical_potentials_from_elements_at_0_K_eV": {"N": -1.03, "S": -0.54}, "in_equilibrium_with": ["N₂ gas at 1000 K and 1 bar", "elemental Sb", "solid CdCl₂ from the Materials Project", "solid CdS from the Materials Project"]}}, "structure": {"cell": {"a": 9.689, "b": 3.923, "c": 12.589}, "sites": [["Cd", "4c", -0.0029, 0.25, 0.2321], ["Sb", "4c", 0.316, 0.25, 0.9654], ["S", "4c", 0.0516, 0.25, 0.6104], ["S", "4c", 0.2392, 0.25, 0.3324], ["Cl", "4c", 0.431, 0.25, 0.6084]], "relaxed_in": "r²SCAN", "starting_structure": "a measured one from the Crystallography Open Database"}, "ground_state": {"method": "r²SCAN", "program": "our DFT code", "energy_above_hull_meV_per_atom": 0, "magnetic_order": "none"}, "notes_on_the_results": {"notes": ["Aligned by the mean electrostatic potential, HSE06's valence-band top lies 0.32 eV below r²SCAN's, and its conduction-band bottom 0.15 eV above r²SCAN's, whose gap is 1.94 eV with the supercell's settings. These values leave out spin–orbit coupling, which narrows the ground state's gap by 0.06 eV. Unless it is said below, a deep level stays put while those edges move, so its depth changes by that edge's shift.", "The level (0/−1) isn't settled: at a charge of 0, the search for a trapped hole found only one that has at most a quarter of its orbital on any one atom, and whose depth this method can't give. Such a carrier can still be a small polaron that one atom shares with its neighbours. By r²SCAN or r²SCAN+rVV10, with the self-interaction taken out, most that we examined had over two thirds of their orbital on seven atoms. It isn't known whether the defect can turn positive.", "At a charge of −1, it has 2 Sb at 2.13 Å and 2 Cd at 2.31 to 2.38 Å, where S had 2 Cd at 2.63 to 2.66 Å and 2 Sb at 2.63 Å, and lies 0.3 Å off the site.", "These further numbers aren't settled. A state at a charge of 0 isn't counted, since a carrier might trap itself more deeply. If it is counted, then by r²SCAN's own states, at +1, 0 and −1, (0/−1) lies 0.10 eV above the valence-band top. A carrier in a wide orbital is counted from its band edge there, and moves with it from r²SCAN to HSE06. The energy of a hole in a wide orbital depends on the cell. At its one k-point, the perfect crystal's highest filled level lies 0.04 eV below the valence-band top. At a charge of 0 the search for a trapped hole found one that is bound by 0.36 eV, but only 24% of it lies on its leading atom. The distortion that traps the hole costs 0.34 eV, so that its light would peak at 1.70 eV.", "These numbers aren't settled, and are only for information. With the Fermi level at the valence-band top, the formation energy came out at 3.68 eV or less at a charge of 0. A bound isn't a run's energy, but that of the next charge with a weakly bound carrier added.", "Only the nearest neighbours are listed, so longer bonds may be left out. HSE06 often makes so wide a gap too narrow, by a few tenths of an eV or, in the widest, by over 2 eV, so levels may lie further from one edge or both than is given, and one just inside the true gap may be missed. The edges' error also passes into the formation energies of charged states, and of those with a shallow or localised carrier."]}, "run_times": {"this_property": ["Our DFT code, r²SCAN single point, 2 runs (20 atoms): 15 s (20 k-points) and 27 s (84 k-points) on 4 vCPUs (AMD EPYC).", "Our DFT code, HSE06 single point with band energies (20 atoms, 24 k-points, bands at 3 k-points): 2.1 min on 32 vCPUs (AMD EPYC).", "Our DFT code, r²SCAN single point with band energies (20 atoms, 48 k-points, bands at 4 k-points): 20 s on 4 vCPUs (AMD EPYC).", "Our DFT code, r²SCAN DFPT Γ-point phonons, permittivity and Born charges with their ground state (20 atoms, 40 k-points, further k-points of its own for the field's response): 2.2 min on 16 vCPUs (AMD EPYC).", "pydefect, finite-size charge corrections, 18 runs: 2 to 5 s each on 4 vCPUs (AMD EPYC), summing to 54 s.", "Its runs, timed or not, include those on the perfect crystal, and any on an element, but not those behind its hull of competing phases."]}}